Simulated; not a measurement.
{"formula": "CsRbFe2I8", "space_group": "C2/m", "property": "orbital make-up of the electronic states", "method": {"name": "r²SCAN+U+rVV10 (U = 2.5 eV on Fe), with Löwdin's projections of the states", "program": "our DFT code", "known_error": "In our tests on eleven compounds of Cr to Ni, VASP's U, which acts on other orbitals than our DFT code's, gave the d states 1 to 9 points more of the valence edge, in one made the lowest empty state another band's, and moved the d states' centre up by up to 0.4 eV and the anion's p down by up to 0.6 in the five where those were compared, while another choice of orbitals often changes a share by 10 to 60% of itself."}, "notes": ["Our DFT code projects the states on free atoms' orbitals, made orthogonal by Löwdin's method, and our own script averages over energy, so counts and shares are approximate.", "A shell's centre is the mean energy of the middle 80% of its filled states, over all its element's atoms, and its marks are the means around their 10% and 90% points. Its count includes its share of the bonds, so a formally empty shell has one too.", "Energies are from the valence-band top, and states are counted down to −12 eV, or −17 for Cs 5p, Rb 4p and I 5p. A shell may have gaps between its marks, so its centre is a mean and needn't be a level. Weight in a distant band can pull a mark far out, and the centre too.", "The U lowers the filled states of the shell that it acts on and raises the empty ones, so these figures depend on its size.", "The shares of the highest filled and the lowest empty state are means over any states that are degenerate with them. Those within 0.3 eV can differ, since a flatter band nearby can outweigh that state.", "The rest of the states lies in shells that aren't named, such as most elements' outer s, or in no orbital, as between the atoms. Most metals' empty p shells aren't projected on, so their neighbours' counts and shares take in part of that weight.", "The empty d shell of Cs isn't projected on, so the other atoms' shares take in part of that weight.", "These states are calculated without spin–orbit coupling, which would split Cs 5p, I 5p and Rb 4p.", "The remaining notes are on the crystal's structure and ground state.", "In our tests on five chlorides and bromides, the gap in r²SCAN with a U was up to 1.5 eV too narrow.", "With spin–orbit coupling a gap in r²SCAN+U+rVV10 is usually too narrow, so it needn't be nearer the real one than the gap without.", "r²SCAN+U+rVV10 can choose the wrong magnetic order, or give one to a crystal that really has none."], "caution": "The crystal's structure or ground state is in some doubt; see the notes after the results.", "values": {"filled_shells": {"Cs 5p": {"electrons_per_atom": 6.0, "centre_eV": -7.3, "lower_mark_eV": -7.3, "upper_mark_eV": -7.3}, "Rb 4p": {"electrons_per_atom": 6.0, "centre_eV": -10.4, "lower_mark_eV": -10.5, "upper_mark_eV": -10.3}, "Fe 3d": {"electrons_per_atom": 6.1, "centre_eV": -5.45, "lower_mark_eV": -6.2, "upper_mark_eV": -1.4}, "I 5p": {"electrons_per_atom": 5.5, "centre_eV": -1.34, "lower_mark_eV": -2.8, "upper_mark_eV": -0.4}}, "shares_within_0.3_eV_of_the_valence_band_top_percent": {"I 5p": 96, "Fe 3d": 3, "the rest": 1}, "shares_within_0.3_eV_of_the_conduction_band_bottom_percent": {"Fe 3d": 65, "I 5p": 31, "the rest": 4}, "shares_of_the_highest_filled_state_percent": {"I 5p": 96, "Fe 3d": 3, "the rest": 1}, "shares_of_the_lowest_empty_state_percent": {"Fe 3d": 68, "I 5p": 28, "the rest": 4}}, "structure": {"cell": {"a": 14.152, "b": 8.022, "c": 11.726, "beta": 124.76}, "sites": [["Cs", "2a", 0, 0, 0], ["Rb", "2d", 0, 0.5, 0.5], ["Fe", "4i", 0.2312, 0, 0.7919], ["I", "4i", 0.0161, 0, 0.6866], ["I", "4i", 0.3596, 0, 0.0571], ["I", "8j", 0.2297, 0.2501, 0.3123]], "relaxed_in": "r²SCAN+U+rVV10 (U = 2.5 eV on Fe)", "starting_structure": "a calculated one from the Alexandria database"}, "ground_state": {"method": "r²SCAN+U+rVV10", "program": "our DFT code", "energy_above_hull_meV_per_atom": 65, "magnetic_order": "antiferromagnetic"}, "notes_on_the_results": {"notes": ["The highest energy at which Cs 5p holds most of the states is −7.27 eV, and the next band begins 1.10 eV above that. The highest energy at which Rb 4p holds most of the states is −10.32 eV, and the next band begins 2.95 eV above that.", "The remaining notes are on the crystal's structure and ground state.", "The crystal's relaxation began in space group P-3m1 with 12 atoms in the primitive cell, and didn't keep that symmetry.", "The ground state's band edges weren't searched for again with spin–orbit coupling, so its gap with that may be too wide."]}, "run_times": {"this_property": ["Our DFT code, r²SCAN+U+rVV10 single point with density of states (24 atoms, 48 k-points, 256-point k-mesh for the density of states, spin-polarised): 5.6 min on 16 vCPUs (Intel Xeon)."]}}